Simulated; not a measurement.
{"formula": "Mg2CuAg", "space_group": "Fm-3m", "property": "relaxed structure and formation energy", "method": {"name": "r²SCAN", "program": "dft", "known_error": "On alloys and other crystals with few anions or none in our tests, it missed measured formation enthalpies by 0.05 eV per atom and volumes by 1.5% on average. Its competing phases and elements may have used any of our builds. Put on one zero, their energies agreed within 0.13 meV per atom in nine of ten, but about one magnetic run in fifty ended in another state."}, "notes": ["A learned potential took the relaxation's first steps, and DFT finished it. No distortion of lower symmetry was looked for, except any that an order of spins or orbitals brings, so the crystal may be unstable against one.", "The hull is built from a list of measured and predicted phases of these elements, in the same method. Most of those were relaxed by a learned potential and then loosely by DFT, which in a few left the potential's cell as it was.", "In our tests the cohesive energies of 22 transition metals missed by 0.4 eV per atom on average, and a compound carries its elements' errors in proportion.", "The states at the Fermi level are averaged over about 0.1 eV.", "The formation energy is relative to hcp Mg, fcc Cu and fcc Ag.", "Our list of phases has no other structure of this formula, so none was compared."], "values": {"formation_energy_eV_per_atom": -0.117, "energy_above_hull_meV_per_atom": 43, "cohesive_energy_eV_per_atom": 2.66, "band_gap_eV": 0.0, "states_at_fermi_level_per_eV_per_atom": 0.27, "unenhanced_sommerfeld_coefficient_mJ_per_K2_per_mol_of_atoms": 0.65, "density_g_per_cm3": 5.48, "volume_Å3_per_atom": 16.66, "magnetic_order": "none", "dimensions_of_bonding": 3, "is_polar": false, "nearest_neighbours_Å": {"Mg–Ag": 2.79, "Mg–Cu": 2.79}, "neighbours": {"Mg": "4 Cu at 2.79 Å, 4 Ag at 2.79 Å and 6 Mg at 3.22 Å", "Cu": "8 Mg at 2.79 Å and 6 Ag at 3.22 Å", "Ag": "8 Mg at 2.79 Å and 6 Cu at 3.22 Å"}, "lowest_mixture_of_other_formulas": [{"formula": "MgAg", "space_group": "Pm-3m", "share_of_atoms": 0.5, "formation_energy_eV_per_atom": -0.211, "structure_is_from": "the Materials Project"}, {"formula": "MgCu2", "space_group": "Fd-3m", "share_of_atoms": 0.25, "formation_energy_eV_per_atom": -0.126, "structure_is_from": "the Materials Project"}, {"formula": "Mg2Cu", "space_group": "Fddd", "share_of_atoms": 0.25, "formation_energy_eV_per_atom": -0.095, "structure_is_from": "the Materials Project"}], "energy_above_that_mixture_meV_per_atom": 43}, "structure": {"cell": {"a": 6.435}, "sites": [["Mg", "8c", 0.25, 0.25, 0.25], ["Cu", "4a", 0, 0, 0], ["Ag", "4b", 0.5, 0.5, 0.5]], "relaxed_in": "r²SCAN", "before_relaxation": {"source": "a calculated one from the Alexandria database", "space_group": "Fm-3m", "cell": {"a": 6.504}, "sites": [["Mg", "8c", 0.25, 0.25, 0.25], ["Cu", "4a", 0, 0, 0], ["Ag", "4b", 0.5, 0.5, 0.5]]}}, "notes_on_the_results": {"notes": ["The relaxed crystal is itself among the listed phases, one built by analogy with a form of Mg₂AgAu.", "No lower state came from starting with parallel spins."]}, "run_times": {"relaxation_and_ground_state": ["The learned potential PET-MAD, first guess at the structure, which DFT may not use (4 atoms): 13 s on 4 vCPUs (AMD EPYC).", "r²SCAN single point, 4 runs (4 atoms): from 3 s to 9 s (both of those: 8×8×8 k-mesh, spin-polarised, light settings) on 4 vCPUs, summing to 27 s.", "r²SCAN relaxation, 2 runs (4 atoms, 4 steps): 10 s (8×8×8 k-mesh) and 21 s (15×15×15 k-mesh) on 4 vCPUs (Intel Xeon).", "r²SCAN single point with band energies (4 atoms, 9×9×9 k-mesh, bands at 132 k-points): 10 s on 4 vCPUs (Intel Xeon).", "Together these used 5.4 vCPU-minutes."]}}